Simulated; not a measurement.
{"formula": "Ni9O10", "space_group": "P-1", "property": "surface energy and band edges", "of": {"face": "(2 -2 1)", "termination": "O, with Ni9O8 at 0.21 Å beneath it as cut"}, "method": {"name": "r²SCAN+U (U = 2.4 eV on Ni) on a slab", "program": "dft", "known_error": "Magnets with a gap are untested, and on ten faces of other crystals ionisation energies were on average 0.8 eV too low in r²SCAN and 0.4 eV off in HSE06, and up to 1.7 and 1.1 too low. No slab in those tests had a U."}, "notes": ["The slab was started in the crystal's magnetic order, and no other was tried at the face.", "The band edges are the crystal's own, and leave out the face's states in the gap.", "The moments are sizes, for each element's outermost atoms, however deep those lie. Each is within a sphere whose radius is about 0.4 of its atom's shortest bond, so a change in that bond at the face changes the value by that alone.", "The cut breaks 20.8 Ni–O (1.88 to 2.15 Å) bonds per nm², for the two new faces together.", "The slab is bare and stoichiometric. A learned potential (PET-OMat) chose its cut and starting positions, from which r²SCAN+U relaxed it, with its middle held. A reconstruction may have been missed.", "The remaining notes are on the crystal's structure and ground state.", "In our tests on oxides of divalent Mn or Ni, the gap in r²SCAN with a U was mostly too narrow, by up to 1.8 eV.", "r²SCAN+U can choose the wrong magnetic order, or give one to a crystal that really has none."], "caution": "Some of these results are doubtful; see the notes after them.", "structure": {"cell": {"a": 5.072, "b": 5.848, "c": 6.625, "alpha": 102.81, "beta": 98.16, "gamma": 106.9}, "sites": [["Ni", "1a", 0, 0, 0], ["Ni", "2i", 0.1989, 0.8934, 0.392], ["Ni", "2i", 0.2031, 0.4035, 0.3935], ["Ni", "2i", 0.39, 0.7949, 0.7991], ["Ni", "2i", 0.4024, 0.3036, 0.8047], ["O", "2i", 0.1105, 0.9421, 0.7017], ["O", "2i", 0.1192, 0.4616, 0.6889], ["O", "2i", 0.3277, 0.8868, 0.1137], ["O", "2i", 0.3316, 0.3349, 0.1085], ["O", "2i", 0.4974, 0.2462, 0.5053]], "relaxed_in": "r²SCAN+U (U = 2.4 eV on Ni)", "starting_structure": "a calculated one from the Materials Project", "slab": {"atoms": 190, "thickness_A": 20.7, "surface_cell": {"a": 6.53, "b": 13.24, "gamma": 90.8}}}, "values": {"surface_energy_J_per_m2": 1.13, "ionisation_energy_eV": 5.3, "electron_affinity_eV": 4.73, "gap_at_face_eV": 0.32, "empty_surface_states_below_conduction_bottom_eV": 0.26, "tensile_surface_stress_averaged_over_directions_N_per_m": 3.3, "outer_atoms_move_out_from_slab_middle_A": {"O": 0.03}, "moment_within_spheres_of_topmost_atoms_μB": {"Ni": {"least": 1.05, "greatest": 1.67}}, "their_moment_within_spheres_in_the_crystal_μB": {"Ni": {"least": 1.01, "greatest": 1.66}}}, "ground_state": {"method": "r²SCAN+U", "program": "dft", "energy_above_hull_meV_per_atom": 42, "magnetic_order": "antiferromagnetic"}, "notes_on_the_results": {"notes": ["HSE06 wasn't run on this slab, and so gives no band edges, but it gives the crystal a gap of 1.84 eV.", "In the slab's middle, the orbitals that have a U started from the crystal's own filling. Near its faces they went on from a thinner slab's, which had started from that too. The free atoms were slightly shaken. Some or all of the outer Ni ions ended in another filling than the crystal's. The outer ions' other fillings weren't searched, and one may lie lower."]}, "run_times": {"this_property": ["The learned potential PET-OMat, first guess at the structure, which DFT may not use (38 atoms): 8 s on 4 vCPUs (Intel Xeon).", "The learned potential PET-OMat, screening and relaxations of candidate slabs, 6 runs: from 7 s (at most 96 atoms) to 6.6 min (at most 171 atoms, 13 faces) on 16 vCPUs (AMD EPYC), summing to 13 min.", "r²SCAN+U relaxation in a fixed cell, 10 runs (spin-polarised): from 5.6 min (114 atoms, 8 k-points, cell with vacuum, 10 steps) to 39 min (190 atoms, 8 k-points, cell with vacuum, 6 steps) on 16 vCPUs, summing to 2.7 h.", "r²SCAN+U relaxation in a fixed cell (190 atoms, 8 k-points, spin-polarised, cell with vacuum, 6 steps): 13 min on 32 vCPUs (Intel Xeon).", "r²SCAN+U single point, 11 runs (spin-polarised): from 36 s (38 atoms, 120 k-points) to 32 min (190 atoms, 15 k-points, cell with vacuum) on 16 vCPUs, summing to 1.9 h.", "r²SCAN+U single point with band energies, 5 runs (spin-polarised): from 17 s (38 atoms, 50 k-points, bands at 1 k-point) to 44 min (190 atoms, 15 k-points, bands at 17 k-points, cell with vacuum) on 16 vCPUs, summing to 1.7 h.", "HSE06 single point with band energies (38 atoms, 24 k-points, bands at 3 k-points, spin-polarised): 1.9 min on 32 vCPUs (AMD EPYC).", "Together these used 114 vCPU-hours.", "These runs were for 4 cuts of its faces together."]}}